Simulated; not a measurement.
{"formula": "LaNiBN", "space_group": "P4/nmm", "property": "relaxed structure and formation energy", "method": {"name": "r²SCAN", "program": "dft", "known_error": "On compounds other than oxides and halides in our tests, it missed measured formation enthalpies by 0.06 eV per atom and volumes by 1.6% on average. Its competing phases and elements may have used any of our builds. Put on one zero, their energies agreed within 0.13 meV per atom in nine of ten, but about one magnetic run in fifty ended in another state."}, "notes": ["A learned potential took the relaxation's first steps, and DFT finished it. No distortion of lower symmetry was looked for, except any that an order of spins or orbitals brings, so the crystal may be unstable against one.", "The hull is built from a list of measured and predicted phases of these elements, in the same method. Most of those were relaxed by a learned potential and then loosely by DFT, which in a few left the potential's cell as it was.", "In our tests the cohesive energies of 22 transition metals missed by 0.4 eV per atom on average, and a compound carries its elements' errors in proportion.", "The states at the Fermi level are averaged over about 0.1 eV.", "Our list of phases has no other structure of this formula, so none was compared."], "values": {"formation_energy_eV_per_atom": -1.04, "energy_above_hull_meV_per_atom": 4, "cohesive_energy_eV_per_atom": 5.93, "band_gap_eV": 0.0, "states_at_fermi_level_per_eV_per_atom": 0.44, "unenhanced_sommerfeld_coefficient_mJ_per_K2_per_mol_of_atoms": 1.03, "density_g_per_cm3": 7.12, "volume_Å3_per_atom": 12.98, "magnetic_order": "none", "dimensions_of_bonding": 3, "is_polar": false, "nearest_neighbours_Å": {"B–N": 1.45, "Ni–B": 2.14, "La–N": 2.54}, "neighbours": {"La": "5 N (1 at 2.54 and 4 at 2.64 Å), 5 B (4 at 2.97 and 1 at 3.45 Å), 4 Ni at 3.04 Å and 8 La (4 at 3.73 and 4 at 3.74 Å) [1 more B at 3.98 Å]", "Ni": "4 B at 2.14 Å, 4 Ni at 2.64 Å and 4 La at 3.04 Å [NiB₄ tetrahedron, angles 104 to 121°]", "B": "1 N at 1.45 Å and 4 Ni at 2.14 Å", "N": "1 B at 1.45 Å and 5 La (1 at 2.54 and 4 at 2.64 Å)"}, "lowest_mixture_of_other_formulas": [{"formula": "La3B2N4", "space_group": "Immm", "share_of_atoms": 0.562, "formation_energy_eV_per_atom": -1.514, "structure_is_from": "the Materials Project"}, {"formula": "LaNi3B", "space_group": "Imma", "share_of_atoms": 0.245, "formation_energy_eV_per_atom": -0.433, "structure_is_from": "the Materials Project"}, {"formula": "LaNi12B6", "space_group": "Cmc2_1", "share_of_atoms": 0.159, "formation_energy_eV_per_atom": -0.407, "structure_is_from": "the Materials Project"}, {"formula": "La2NiB10", "space_group": "Pbam", "share_of_atoms": 0.034, "formation_energy_eV_per_atom": -0.623, "structure_is_by_analogy": true}], "energy_above_that_mixture_meV_per_atom": 4}, "measured": ["Measured: band gap 0 eV (a metal, no gap).", "Measured: volume 13.29 Å³/atom (diffraction)."], "structure": {"origin_choice": 2, "cell": {"a": 3.736, "c": 7.437}, "sites": [["La", "2c", 0.25, 0.25, 0.3231], ["Ni", "2a", 0.75, 0.25, 0], ["B", "2c", 0.25, 0.25, 0.8589], ["N", "2c", 0.25, 0.25, 0.6645]], "relaxed_in": "r²SCAN", "before_relaxation": {"source": "a calculated one from the Materials Project", "space_group": "P4/nmm", "origin_choice": 2, "cell": {"a": 3.78, "c": 7.307}, "sites": [["La", "2c", 0.25, 0.25, 0.3218], ["Ni", "2a", 0.75, 0.25, 0], ["B", "2c", 0.25, 0.25, 0.8657], ["N", "2c", 0.25, 0.25, 0.668]]}}, "notes_on_the_results": {"notes": ["Through its 5 N, La shares edges with 8 La, and corners with 4 La (La–N–La 176°). That count leaves out Ni and B.", "The formation energy is relative to double hcp La, ferromagnetic fcc Ni, α-rhombohedral B and N₂ molecules.", "The relaxed crystal is itself among the listed phases, one from the Materials Project, and the Materials Project or the COD lists a sample in its space group.", "No lower state came from starting with parallel or opposed spins."]}, "run_times": {"relaxation_and_ground_state": ["r²SCAN single point, 12 runs: from 7 s (8 atoms, 294 k-points, light settings) to 21 s (16 atoms, 196 k-points, spin-polarised, light settings) on 4 vCPUs (AMD EPYC), summing to 2.4 min.", "r²SCAN single point, 2 runs (16 atoms, spin-polarised, light settings): 8 s (150 k-points) and 12 s (192 k-points) on 16 vCPUs (AMD EPYC).", "r²SCAN relaxation (8 atoms, 384 k-points, 7 steps): 19 s on 4 vCPUs (AMD EPYC).", "r²SCAN single point with band energies (8 atoms, 432 k-points, bands at 205 k-points): 17 s on 4 vCPUs (AMD EPYC).", "Together these used 17 vCPU-minutes."]}}